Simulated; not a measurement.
{"material": "amorphous SiO₂/largely crystalline HfO₂ with an oxide layer of 75% Ti and 25% Te", "family": "dipole layers between amorphous silica and largely crystalline hafnia", "design": {"dopant": "Ti", "codopant": "Te", "share": 25}, "added_cations_1e14_per_cm2": {"Te": 1.81, "Ti": 5.44}, "method": "Learned potentials made this structure. NEP89 quenched the two films, and PET-MAD relaxed them, and then, with every mass set to 25 u, melted the middle of the stack at 5000 K, held it at 3200 K for 4.5 ps, cooled it to 1400 K in 9 ps and then to 100 K, and relaxed it. r²SCAN at 500 eV (PAW, Γ point, dipole correction) then relaxed it for up to 12 steps, towards 0.12 eV/Å. Atoms tagged 0 stayed where the potentials put them, and those tagged 2 moved as one body. The undoped stacks' and crystalline oxides' values were calculated beforehand in the DFT code, with the same PAW files. A threshold shift is the vacuum step of a blank, which is the same stack with a layer of HfO₂, less this stack's.", "check_against_measurements": "This method missed its check: for six elements, differences between mean shifts were 0.32 V off, where 0.25 was allowed and predicting no change gives 0.44. That supports a large change's direction, and not its size. The other quantities are unchecked. No measured shift was compared for Te. Measured with Ti alone, in other stacks: about +0.25 V for 1 nm of its oxide (Maeng et al., Applied Physics Letters 96, 082905, 2010).", "limits": "There is no silicon channel, gate metal or fixed charge, and the layer was put at the interface by hand. The potentials have no explicit long-range electrostatics. PET-MAD's energies favour large dipoles more than r²SCAN's do, so it probably exaggerates differences between layers. The slab's free faces can set its gap. The melt's height is fixed by an assumed volume for each oxide, which the added thickness mostly repeats.", "note": "This is one small glass. Its step scatters from glass to glass by 0.6 to 1.2 V, depending on the layer, so only the mean of many is a prediction. A state's shares are as the DFT code divides it among the atoms, and another division would give other shares.", "zero_of_the_shifts": "The blank only adds HfO₂ to HfO₂, which should shift nothing, yet its vacuum step lies 0.26 ± 0.05 V from that of the stack with no layer, for an unknown cause. So the zero of these shifts is unsure by about that much, and those from the blank were mostly more negative than the measured ones.", "threshold_shift_of_all_cells_V": {"mean": -0.373, "standard_error": 0.063, "cells": 126, "mean_from_the_stack_with_no_layer": -0.104}, "r2SCAN": {"vacuum_step_hafnia_less_silica_eV": -1.738, "slab_gap_eV": 3.113, "highest_filled_state_shares": {"Si": 0.03, "O": 0.94, "Hf": 0.01, "Te": 0.0, "Ti": 0.01}, "lowest_empty_state_shares": {"Si": 0.0, "O": 0.2, "Hf": 0.04, "Te": 0.0, "Ti": 0.75}, "threshold_shift_V": 0.112, "largest_force_left_eV_per_angstrom": 0.111, "dopants": {"Te": {"effective_coordination_number": 2.95, "oxygen_bond_angstrom": 1.903, "share_of_its_oxygens_on_Si": 0.17, "share_of_its_oxygens_on_Hf": 0.67}, "Ti": {"effective_coordination_number": 4.6, "oxygen_bond_angstrom": 1.879, "share_of_its_oxygens_on_Si": 0.48, "share_of_its_oxygens_on_Hf": 0.52}}, "Si_O_Si_bridges": 40, "oxygens_on_one_Si": 16, "O_O_bonds": 0}, "structure_from_the_learned_potentials": {"cell_angstrom": [10.5, 10.5, 29.0], "elements": "Si Si O O Si O O Si O Si Si Si O O O O Si Si O O O O Si O O O O O Si O Si O O O O O Si O Si O Si O O O O O O O O O Si O Si Si Si Si O Si O O O O O Si Si O O O O O O Si O O O O O O Hf O O O O O Hf O O Hf O Hf O O Hf O O O Hf Hf O Hf Hf O O Hf O O O O Hf Hf O Hf Hf Hf O O O O Hf O O O O O O O Hf O Hf Hf O O Hf O O O O Hf Hf Hf O Hf O O O O O O Te O O O Ti O Ti O O Te O O O Ti Ti O O Ti Ti O", "tags": "100111101110010111010010101001011010100111000111111010001110000100111010112212212112222221111121121222211212222121211112221111112122212121211122111111111111111111111111", "positions_angstrom": [[4.516, 2.173, 16.249], [10.06, 7.42, 6.201], [2.42, 7.739, 7.34], [3.518, 8.006, 9.627], [9.351, 2.555, 13.385], [0.452, 3.38, 9.333], [6.344, 2.997, 10.1], [6.4, 3.985, 6.748], [6.511, 0.416, 10.887], [2.562, 3.505, 12.884], [7.017, 3.015, 15.38], [7.18, 6.887, 5.895], [9.618, 8.591, 7.253], [7.089, 4.316, 16.38], [2.889, 2.609, 8.264], [0.424, 9.406, 9.503], [0.476, 3.847, 10.882], [7.71, 3.632, 9.408], [6.654, 5.325, 5.805], [8.72, 6.284, 12.274], [2.307, 5.9, 5.544], [6.117, 7.909, 5.164], [4.511, 4.973, 11.376], [0.992, 3.598, 6.738], [4.198, 4.455, 9.868], [8.722, 7.001, 5.335], [9.288, 9.309, 11.612], [6.251, 1.048, 8.311], [8.091, 9.01, 7.618], [8.302, 5.433, 18.109], [3.432, 8.661, 8.19], [1.999, 0.591, 10.626], [5.266, 8.571, 11.41], [0.709, 1.144, 8.185], [8.384, 2.102, 9.43], [4.889, 4.062, 7.317], [9.319, 6.037, 10.786], [2.571, 5.163, 8.018], [4.986, 8.916, 5.789], [9.325, 7.34, 9.885], [1.498, 0.074, 9.15], [7.568, 1.689, 16.055], [0.806, 8.001, 5.297], [0.138, 6.085, 6.962], [6.625, 2.439, 6.166], [2.951, 2.062, 15.86], [8.677, 1.168, 12.98], [0.723, 0.404, 16.605], [0.308, 5.46, 10.91], [8.431, 4.804, 10.208], [3.783, 7.928, 11.208], [2.778, 10.134, 8.182], [9.48, 8.947, 10.055], [1.266, 2.675, 8.073], [3.678, 4.028, 8.384], [6.469, 0.862, 6.687], [6.086, 5.231, 11.719], [5.704, 10.02, 11.986], [2.459, 2.542, 18.42], [7.447, 4.266, 7.947], [7.717, 10.283, 6.63], [4.834, 8.659, 7.396], [3.55, 8.438, 5.103], [6.864, 1.46, 9.737], [1.484, 5.181, 6.792], [7.299, 7.582, 7.38], [4.071, 3.985, 12.592], [8.221, 9.522, 9.156], [9.895, 3.268, 12.019], [5.354, 0.035, 5.762], [1.506, 4.907, 16.681], [2.321, 7.546, 5.725], [2.661, 7.746, 20.237], [5.211, 0.995, 19.493], [3.734, 4.366, 23.846], [6.18, 7.86, 23.894], [7.85, 0.841, 20.273], [6.499, 6.109, 22.082], [7.616, 0.861, 22.362], [3.49, 6.865, 17.885], [3.778, 6.105, 21.886], [8.5, 10.349, 17.893], [0.506, 6.305, 18.882], [9.033, 9.608, 21.885], [7.617, 4.36, 22.368], [8.987, 7.861, 23.843], [3.733, 0.861, 23.837], [2.368, 7.858, 22.364], [6.174, 0.856, 23.887], [9.857, 9.297, 16.59], [9.771, 5.667, 15.291], [8.142, 7.866, 19.985], [9.091, 9.835, 19.799], [0.001, 2.597, 18.22], [8.981, 0.863, 23.838], [0.87, 7.933, 16.533], [9.251, 5.912, 19.791], [10.281, 6.108, 23.471], [5.272, 7.931, 20.083], [2.368, 4.36, 22.368], [5.033, 9.606, 23.465], [6.498, 2.611, 22.08], [1.253, 9.609, 22.084], [4.011, 2.611, 19.679], [4.384, 0.319, 12.454], [6.178, 4.356, 23.897], [4.968, 3.016, 17.666], [9.027, 2.614, 21.886], [5.03, 6.107, 23.473], [2.364, 0.86, 22.366], [3.778, 2.616, 21.887], [4.242, 6.18, 19.822], [7.619, 7.858, 22.367], [1.323, 0.845, 18.57], [1.249, 6.108, 22.076], [6.118, 7.298, 16.554], [7.008, 6.147, 14.346], [5.971, 9.411, 18.321], [9.141, 2.567, 19.762], [8.985, 4.366, 23.843], [3.781, 9.606, 21.881], [1.248, 2.609, 22.076], [2.809, 9.689, 18.31], [2.682, 4.548, 20.035], [2.716, 0.831, 20.267], [0.223, 9.26, 18.734], [8.037, 6.142, 16.132], [6.744, 9.684, 13.182], [10.28, 9.608, 23.473], [1.224, 4.206, 18.556], [0.93, 7.856, 23.893], [0.924, 0.86, 23.895], [5.03, 2.609, 23.472], [10.41, 0.893, 20.052], [0.928, 4.356, 23.894], [5.234, 4.232, 19.898], [3.737, 7.859, 23.836], [1.686, 7.894, 18.397], [10.279, 2.609, 23.47], [4.225, 9.717, 19.746], [7.521, 2.635, 18.516], [6.685, 0.872, 17.792], [6.504, 9.607, 22.074], [9.027, 6.111, 21.885], [1.586, 10.329, 13.983], [10.352, 4.231, 20.108], [5.427, 2.851, 15.038], [3.753, 6.14, 15.151], [4.276, 7.56, 16.158], [1.947, 3.559, 11.394], [5.101, 0.705, 16.588], [2.412, 1.958, 13.296], [2.566, 0.121, 12.353], [9.202, 9.315, 14.74], [6.643, 4.273, 18.545], [3.739, 6.378, 11.623], [10.439, 2.323, 14.537], [1.207, 5.882, 15.109], [7.822, 4.384, 20.258], [1.692, 4.418, 13.919], [8.417, 7.851, 17.227], [1.468, 1.311, 14.974], [8.536, 9.895, 13.169], [2.698, 8.794, 12.029], [7.966, 3.472, 13.96], [6.744, 7.803, 18.49], [7.398, 5.252, 12.941], [5.959, 6.107, 18.656]]}, "structure_after_r2SCAN": {"cell_angstrom": [10.5, 10.5, 29.0], "elements": "Si Si O O Si O O Si O Si Si Si O O O O Si Si O O O O Si O O O O O Si O Si O O O O O Si O Si O Si O O O O O O O O O Si O Si Si Si Si O Si O O O O O Si Si O O O O O O Si O O O O O O Hf O O O O O Hf O O Hf O Hf O O Hf O O O Hf Hf O Hf Hf O O Hf O O O O Hf Hf O Hf Hf Hf O O O O Hf O O O O O O O Hf O Hf Hf O O Hf O O O O Hf Hf Hf O Hf O O O O O O Te O O O Ti O Ti O O Te O O O Ti Ti O O Ti Ti O", "tags": "100111101110010111010010101001011010100111000111111010001110000100111010112212212112222221111121121222211212222121211112221111112122212121211122111111111111111111111111", "positions_angstrom": [[4.887, 2.138, 16.011], [10.06, 7.42, 6.201], [2.42, 7.739, 7.34], [3.584, 8.01, 9.62], [9.604, 2.563, 13.286], [0.504, 3.393, 9.324], [6.478, 2.992, 10.135], [6.4, 3.985, 6.748], [6.683, 0.416, 10.872], [2.824, 3.542, 12.76], [7.324, 3.086, 15.182], [7.18, 6.887, 5.895], [9.618, 8.591, 7.253], [7.434, 4.38, 16.19], [2.889, 2.609, 8.264], [0.466, 9.403, 9.49], [0.677, 3.908, 10.83], [7.81, 3.617, 9.373], [6.654, 5.325, 5.805], [8.934, 6.314, 12.156], [2.307, 5.9, 5.544], [6.117, 7.909, 5.164], [4.708, 5.02, 11.281], [0.992, 3.598, 6.738], [4.308, 4.485, 9.806], [8.722, 7.001, 5.335], [9.339, 9.194, 11.564], [6.251, 1.048, 8.311], [8.091, 9.01, 7.618], [8.979, 5.298, 17.778], [3.432, 8.661, 8.19], [2.043, 0.616, 10.594], [5.416, 8.58, 11.366], [0.709, 1.144, 8.185], [8.455, 2.082, 9.314], [4.889, 4.062, 7.317], [9.484, 6.034, 10.664], [2.571, 5.163, 8.018], [4.986, 8.916, 5.789], [9.401, 7.308, 9.732], [1.513, 0.085, 9.139], [7.93, 1.764, 15.817], [0.806, 8.001, 5.297], [0.138, 6.085, 6.962], [6.625, 2.439, 6.166], [3.3, 2.036, 15.711], [8.991, 1.145, 12.878], [1.066, 0.452, 16.414], [0.494, 5.516, 10.796], [8.603, 4.754, 10.167], [3.929, 7.936, 11.182], [2.778, 10.134, 8.182], [9.525, 8.905, 9.992], [1.266, 2.675, 8.073], [3.678, 4.028, 8.384], [6.469, 0.862, 6.687], [6.278, 5.342, 11.534], [5.864, 10.023, 11.959], [2.966, 2.667, 18.223], [7.447, 4.266, 7.947], [7.717, 10.283, 6.63], [4.834, 8.659, 7.396], [3.55, 8.438, 5.103], [6.953, 1.458, 9.7], [1.484, 5.181, 6.792], [7.299, 7.582, 7.38], [4.341, 3.982, 12.476], [8.243, 9.508, 9.154], [10.132, 3.313, 11.952], [5.354, 0.035, 5.762], [1.994, 5.126, 16.469], [2.321, 7.546, 5.725], [3.276, 7.906, 19.938], [5.746, 1.056, 19.265], [4.345, 4.476, 23.562], [6.79, 7.97, 23.609], [8.432, 0.957, 20.013], [7.11, 6.218, 21.797], [8.227, 0.97, 22.077], [4.108, 7.026, 17.615], [4.389, 6.215, 21.601], [8.896, 10.322, 17.651], [1.071, 6.444, 18.706], [9.644, 9.718, 21.6], [8.227, 4.469, 22.083], [9.598, 7.971, 23.558], [4.344, 0.971, 23.552], [2.978, 7.967, 22.079], [6.785, 0.966, 23.602], [10.296, 9.298, 16.381], [10.207, 5.81, 15.041], [8.681, 7.975, 19.764], [9.634, 9.935, 19.536], [0.532, 2.734, 17.921], [9.591, 0.972, 23.554], [1.368, 7.994, 16.264], [9.775, 6.04, 19.471], [10.892, 6.218, 23.186], [5.871, 8.018, 19.834], [2.978, 4.47, 22.083], [5.643, 9.716, 23.181], [7.109, 2.72, 21.795], [1.864, 9.719, 21.799], [4.567, 2.692, 19.407], [4.542, 0.325, 12.401], [6.789, 4.465, 23.613], [5.437, 2.932, 17.409], [9.637, 2.724, 21.601], [5.641, 6.217, 23.189], [2.975, 0.97, 22.081], [4.388, 2.726, 21.602], [4.856, 6.269, 19.535], [8.23, 7.968, 22.082], [1.862, 0.956, 18.282], [1.859, 6.218, 21.792], [6.672, 7.46, 16.297], [7.322, 6.094, 14.201], [6.341, 9.488, 18.015], [9.698, 2.682, 19.464], [9.596, 4.476, 23.559], [4.391, 9.716, 21.596], [1.858, 2.719, 21.792], [3.294, 9.807, 18.003], [3.272, 4.689, 19.753], [3.272, 0.907, 19.984], [0.737, 9.301, 18.487], [8.473, 6.178, 15.932], [6.898, 9.713, 13.174], [10.89, 9.718, 23.188], [1.757, 4.34, 18.316], [1.54, 7.966, 23.609], [1.534, 0.97, 23.61], [5.64, 2.719, 23.188], [10.96, 1.0, 19.733], [1.538, 4.466, 23.609], [5.8, 4.322, 19.573], [4.347, 7.969, 23.551], [2.238, 7.988, 18.112], [10.889, 2.719, 23.186], [4.716, 9.774, 19.466], [8.024, 2.672, 18.263], [7.09, 0.924, 17.529], [7.114, 9.717, 21.789], [9.637, 6.22, 21.6], [1.712, 10.395, 13.852], [10.897, 4.353, 19.84], [5.75, 2.894, 14.814], [4.261, 6.38, 14.883], [4.835, 7.766, 15.883], [2.165, 3.634, 11.289], [5.515, 0.678, 16.292], [2.642, 2.0, 13.16], [2.718, 0.129, 12.264], [9.442, 9.219, 14.614], [7.25, 4.325, 18.281], [3.894, 6.388, 11.599], [10.692, 2.397, 14.448], [1.623, 6.036, 14.879], [8.39, 4.483, 19.975], [2.006, 4.441, 13.835], [8.982, 7.781, 17.125], [1.733, 1.398, 14.827], [8.703, 9.884, 13.11], [2.854, 8.801, 12.015], [8.236, 3.498, 13.776], [7.258, 7.956, 18.264], [7.613, 5.252, 12.752], [6.638, 6.211, 18.402]]}, "run_times": ["melt and quench of 2 cells with the learned potential PET-MAD, 64 runs (168 atoms): 2,744 to 5,994 s each on 4 vCPUs (AMD EPYC, Intel Xeon).", "r²SCAN relaxation, 128 runs (168 atoms): 97 to 1,153 s each on 16 vCPUs (AMD EPYC, Intel Xeon).", "HSE06 single point, 4 runs (168 atoms): 422 to 689 s each on 16 vCPUs (AMD EPYC, Intel Xeon)."]}